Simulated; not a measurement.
{"formula": "CeS", "space_group": "Fm-3m", "property": "relaxed structure and ground state", "method": {"name": "vdW-DF3-opt2", "program": "VASP 6.6.1", "in_general": "The crystal is relaxed with density functional theory in VASP, a plane-wave PAW code, using vdW-DF3-opt2, a nonlocal van der Waals functional, with spin. DFT starts from a learned potential's guess (PET-MAD or PET-OMat) where that lies near the starting structure, and from the starting structure too where the guess goes far. A few collinear magnetic orders are tried wherever a moment survives, and the relaxation keeps the starting symmetry unless such an order lowers it. All this is at 0 K, for perfectly ordered crystals, without zero-point energy, spin–orbit coupling or a Hubbard U. VASP gives the energies, forces and stresses, and our own optimiser moves the atoms and the cell, with the stress corrected for the finite cutoff."}, "notes": ["Ce's 4f electrons are in the valence. Functionals often place such levels poorly, and we haven't tested vdW-DF3-opt2 on them."], "values": {"volume_Å3_per_atom": 22.55, "density_g_per_cm3": 6.34, "formation_energy_eV_per_atom": -2.132, "band_gap_eV": 0.0, "magnetic_order": "none"}, "structure": {"cell": {"a": 5.651}, "sites": [["Ce", "4a", 0, 0, 0], ["S", "4b", 0.5, 0.5, 0.5]], "relaxed_in": "vdW-DF3-opt2", "starting_structure": "a measured one from the Crystallography Open Database", "before_relaxation": {"space_group": "Fm-3m", "cell": {"a": 5.778}, "sites": [["Ce", "4a", 0, 0, 0], ["S", "4b", 0.5, 0.5, 0.5]]}}, "measured": ["Measured at an unlisted temperature: a = 5.778 Å (Wyckoff, Crystal Structures, volume 1, 1963; COD 9008614). The relaxed volume is 6.5% smaller."], "notes_on_the_results": {"notes": ["Relaxed CeS: space group Fm-3m, 2 atoms in the primitive cell, 22.55 Å³ per atom, 6.34 g/cm³", "Neighbours: Ce has 6 S at 2.83 Å [CeS₆ octahedron]. S has 6 Ce at 2.83 Å. The shortest Ce–Ce distance is 4.00 Å.", "Formation energy: −2.132 eV per atom, from fcc Ce (space group Fm-3m) and orthorhombic S₈ (space group Fddd).", "Magnetism: no moments. No lower state came from starting with parallel spins. The first, coarse run had moments, which died in the relaxation.", "Band gap (vdW-DF3-opt2): none, so it is a metal. The density of states at the Fermi level, averaged over about 0.1 eV, is 1.74 per eV per atom."]}, "run_times": {"this_calculation": ["VASP, vdW-DF3-opt2 single point, 3 runs (2 atoms, light settings): from 13 s (5×5×5 k-mesh, spin-polarised) to 41 s (1,024 k-points, spin-polarised) on 16 vCPUs, summing to 70 s.", "The learned potential PET-OMat, finite-difference Hessian to precondition DFT's relaxation, 3 runs (2 atoms): 10 s each on 4 vCPUs (AMD EPYC), summing to 30 s.", "VASP, vdW-DF3-opt2 relaxation, 3 runs (2 atoms, 3 steps): from 46 s (13×13×13 k-mesh) to 86 s (1,024 k-points, spin-polarised) on 16 vCPUs, summing to 3.4 min.", "VASP, vdW-DF3-opt2 single point with band energies (2 atoms, 1,024 k-points, bands at 96 k-points): 37 s on 16 vCPUs (AMD EPYC).", "Together these used 84 vCPU-minutes."]}}